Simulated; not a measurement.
{"formula": "La2ZnSb", "space_group": "Amm2", "property": "Mössbauer parameters", "of": {"nucleus": "121Sb"}, "method": {"name": "r²SCAN+rVV10", "program": "dft", "known_error": "In our tests its isomer shifts missed 16 measured ones by 0.5 mm/s on average, and its quadrupole couplings missed 83 measured ones of various elements, three of them Sb's, by 10% in the median."}, "notes": ["The parameters are for atoms at rest. Velocities are for the γ ray of 37.13 keV. The coupling is eQVzz, for the ground level's tabulated quadrupole moment Q of −543 mb (Stone, IAEA, INDC(NDS)-0833, 2021).", "The hyperfine field rests on the calculated magnetic order, leaves out its orbital and dipolar parts, and isn't given as a value. At Sb in Pd₂MnSb it was 15% too large (Phys. Rev. C 13, OSTI 7362589).", "The isomer shift is against InSb, from the density at the nucleus by a straight line that is fitted to the measured shifts of 16 sites. In our tests that line put InSb itself at +0.47 mm/s, and not at zero. How well it ranks similar crystals hasn't been tested.", "Spin–orbit coupling is left out, which can move the gradients at and beside Sb. In our tests it moved some heavy elements' by next to nothing, and Bi's in Bi₂Se₃ by over half.", "The gradients are those of the magnetic state, whose order, uneven filling of the orbitals or slight distortion can give a site a gradient or an asymmetry that the structure's symmetry forbids.", "The remaining notes are on the crystal's structure and ground state.", "r²SCAN+rVV10 can give a metal moments that are too large, or that the real one lacks, and can choose the wrong order."], "values": {"sites": {"Sb": {"isomer_shift_mm_per_s": 1.34, "quadrupole_coupling_mm_per_s": 3.54, "Vzz_1e21_V_per_m2": -8.08, "asymmetry": 0.2, "Vzz_axis": "along b", "contact_hyperfine_field_T": null}}}, "structure": {"cell": {"a": 4.35, "b": 4.566, "c": 11.868}, "sites": [["La", "2a", 0, 0, 0], ["La", "2b", 0.5, 0, 0.2908], ["Zn", "2a", 0, 0, 0.7306], ["Sb", "2b", 0.5, 0, 0.5771]], "relaxed_in": "r²SCAN+rVV10", "starting_structure": "a calculated one from the Alexandria database"}, "ground_state": {"method": "r²SCAN+rVV10", "program": "dft", "energy_above_hull_meV_per_atom": 80, "magnetic_order": "antiferromagnetic"}, "notes_on_the_results": {"notes": ["At Sb the calculation gives a contact hyperfine field of zero.", "By Löwdin's projections, Sb's valence shell holds 1.55 s and 3.94 p electrons, of which the p orbital along the axis of Vzz holds 1.31 electrons, and the two across it 1.32 each on average. These counts move charge from anions to cations, so they compare only between sites with like neighbours, and to about 0.03 electron. In our tests an imbalance of under 0.2 electron followed the gradient poorly. In a few test crystals an s electron was worth about −19 mm/s of shift, and a p electron +1."]}, "run_times": {"this_property": ["r²SCAN+rVV10 single point with electric field gradients, 2 runs (8 atoms, spin-polarised): 61 s (792 k-points) and 2.5 min (1,680 k-points) on 16 vCPUs.", "r²SCAN+rVV10 single point (8 atoms, 880 k-points, spin-polarised): 79 s on 16 vCPUs (AMD EPYC).", "Together these used 77 vCPU-minutes."]}}